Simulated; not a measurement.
{"material": "amorphous SiO₂/largely crystalline HfO₂ with an oxide layer of 75% Pr and 25% Gd", "family": "dipole layers between amorphous silica and largely crystalline hafnia", "design": {"dopant": "Pr", "codopant": "Gd", "share": 25}, "added_cations_1e14_per_cm2": {"Gd": 1.81, "Pr": 5.44}, "method": "Learned potentials made this structure. NEP89 quenched the two films, and PET-MAD relaxed them, and then, with every mass set to 25 u, melted the middle of the stack at 5000 K, held it at 3200 K for 4.5 ps, cooled it to 1400 K in 9 ps and then to 100 K, and relaxed it. r²SCAN in VASP at 420 eV (PAW, Γ point, dipole correction) then relaxed it for up to 12 steps, towards 0.12 eV/Å. Atoms tagged 0 stayed where the potentials put them, and those tagged 2 moved as one body. A threshold shift is the vacuum step of a blank, which is the same stack with a layer of HfO₂, less this stack's. The learned potential is poor for open 4f shells, so it melted Y in place of Gd, and only the DFT relaxation tells the two apart. There Gd is trivalent, with its 4f electrons held in the core, so their levels are left out of the gap. The learned potential is poor for open 4f shells, so it melted La in place of Pr, and only the DFT relaxation tells the two apart. There Pr is trivalent, with its 4f electrons held in the core, so their levels are left out of the gap. Our DFT code has no PAW file of Eu, Gd or Yb with 4f in the core, so VASP calculated these cells. The undoped ones are our DFT code's.", "check_against_measurements": "This method missed its check: for six elements, differences between mean shifts were 0.32 V off, where 0.25 was allowed and predicting no change gives 0.44. That supports a large change's direction, and not its size. The other quantities are unchecked. Measured with Gd alone, in other stacks: about −0.35 V from a cap of unknown dose, though +0.11 V without the gate's silicon overlayer (Caraveo-Frescas et al., Applied Physics Letters, 2012). No measured shift was compared for Pr.", "limits": "There is no silicon channel, gate metal or fixed charge, and the layer was put at the interface by hand. The potentials have no explicit long-range electrostatics. PET-MAD's energies favour large dipoles more than r²SCAN's do, so it probably exaggerates differences between layers. The slab's free faces can set its gap. The melt's height is fixed by an assumed volume for each oxide, which the added thickness mostly repeats.", "note": "This is one small glass. Its step scatters from glass to glass by 0.6 to 1.2 V, depending on the layer, so only the mean of many is a prediction. A state's shares are of its weight inside VASP's PAW spheres, and another division would give other shares.", "caution": "Some of these results are doubtful; see the notes after them.", "zero_of_the_shifts": "The blank only adds HfO₂ to HfO₂, which should shift nothing, yet its vacuum step lies 0.26 ± 0.05 V from that of the stack with no layer, for an unknown cause. So the zero of these shifts is unsure by about that much, and those from the blank were mostly more negative than the measured ones.", "threshold_shift_of_all_cells_V": {"mean": -0.551, "standard_error": 0.065, "cells": 128, "mean_from_the_stack_with_no_layer": -0.287}, "r2SCAN": {"vacuum_step_hafnia_less_silica_eV": -1.568, "slab_gap_eV": 4.049, "highest_filled_state_shares": {"O": 0.96, "Si": 0.01, "Hf": 0.01, "Pr": 0.02, "Gd": 0.0}, "lowest_empty_state_shares": {"O": 0.14, "Si": 0.0, "Hf": 0.86, "Pr": 0.0, "Gd": 0.0}, "threshold_shift_V": -0.058, "largest_force_left_eV_per_angstrom": 0.358, "dopants": {"Gd": {"effective_coordination_number": 5.68, "oxygen_bond_angstrom": 2.298, "share_of_its_oxygens_on_Si": 0.5, "share_of_its_oxygens_on_Hf": 0.5}, "Pr": {"effective_coordination_number": 5.51, "oxygen_bond_angstrom": 2.417, "share_of_its_oxygens_on_Si": 0.67, "share_of_its_oxygens_on_Hf": 0.41}}, "Si_O_Si_bridges": 38, "oxygens_on_one_Si": 20, "O_O_bonds": 0}, "structure_from_the_learned_potentials": {"cell_angstrom": [10.5, 10.5, 30.0], "elements": "O Si O O O O O O O O O O O Si Si Si O O Si Si O O O O Si Si O Si Si O Si O Si O O O O Si O Si Si O O O Si O O O O O Si O O O O O O O Si O Si O Si O O Si Si Si Si O O O O Hf O O O Hf O O O Hf O O Hf O O Hf Hf O O Hf O O O O Hf O O O O Hf Hf O Hf O Hf Hf O Hf O O O Hf O O Hf O O Hf O O O Hf Hf O Hf O O O O Hf Hf O O Hf O O O O O Hf O O Pr O O Pr Gd O O O O O Pr O O Pr Gd O O O Pr Pr", "tags": "10011000111011110011001000001110011011000111110101101001111000011100110012112122211122112221111112212122222121121222112122112111221221122111222111111111111111111111", "positions_angstrom": [[8.848, 0.308, 11.386], [8.002, 7.991, 6.328], [7.133, 3.147, 7.699], [7.943, 6.572, 9.821], [1.235, 6.191, 10.954], [8.863, 3.274, 5.791], [6.727, 7.056, 5.941], [1.797, 2.548, 8.778], [9.993, 7.109, 12.828], [7.582, 8.053, 15.547], [6.956, 0.622, 16.079], [3.029, 1.208, 6.864], [0.785, 9.752, 11.754], [5.376, 10.039, 12.37], [9.982, 3.028, 12.236], [4.619, 4.705, 16.36], [7.755, 9.486, 5.666], [6.931, 1.698, 5.442], [5.1, 4.908, 11.903], [5.893, 0.14, 17.206], [6.109, 5.636, 8.074], [7.339, 0.576, 7.802], [0.133, 2.549, 10.82], [2.779, 5.827, 8.68], [5.842, 5.8, 6.487], [6.678, 1.872, 8.569], [9.803, 2.257, 8.247], [6.895, 0.259, 6.244], [4.395, 8.8, 9.727], [1.586, 5.48, 13.532], [0.464, 5.924, 12.404], [10.271, 7.116, 8.459], [10.006, 3.238, 6.928], [0.067, 6.981, 15.747], [4.842, 3.462, 12.524], [5.298, 10.439, 6.246], [6.039, 5.062, 10.58], [7.685, 1.406, 11.531], [10.113, 4.796, 7.374], [2.876, 5.554, 7.08], [8.895, 7.682, 9.118], [7.124, 1.921, 10.105], [8.394, 2.62, 12.337], [3.058, 7.968, 10.155], [10.111, 9.998, 10.732], [0.368, 2.411, 13.448], [8.03, 8.326, 7.913], [3.689, 5.687, 11.362], [1.516, 6.285, 6.495], [6.078, 8.705, 12.87], [0.7, 8.442, 15.504], [4.183, 9.732, 8.412], [6.457, 0.819, 12.426], [0.881, 2.665, 6.279], [4.234, 6.1, 6.356], [9.335, 8.677, 10.26], [3.561, 4.534, 15.119], [5.54, 7.639, 9.624], [2.676, 6.374, 10.235], [3.01, 3.944, 6.886], [10.464, 6.344, 7.035], [6.355, 4.455, 5.672], [4.367, 0.51, 7.45], [9.966, 4.631, 12.251], [0.286, 0.311, 9.485], [6.376, 6.243, 9.531], [2.219, 2.569, 7.198], [7.271, 3.165, 6.086], [0.408, 1.916, 9.368], [4.817, 9.874, 10.854], [9.401, 7.14, 6.029], [5.075, 1.674, 8.352], [9.339, 9.942, 18.739], [9.163, 10.112, 24.13], [4.044, 7.385, 20.805], [0.348, 9.939, 20.782], [5.662, 8.648, 22.737], [8.968, 6.146, 20.415], [2.163, 0.871, 22.55], [2.164, 3.397, 22.738], [7.413, 0.905, 24.506], [10.171, 5.991, 17.449], [5.177, 6.254, 16.114], [0.559, 4.269, 16.913], [7.412, 7.53, 23.026], [3.911, 6.156, 24.498], [5.792, 3.598, 16.265], [3.522, 3.465, 19.388], [2.163, 10.114, 24.131], [3.914, 8.964, 24.558], [9.161, 0.866, 22.547], [5.783, 8.65, 19.962], [7.136, 10.093, 20.422], [9.704, 4.692, 19.101], [9.094, 2.003, 18.694], [7.263, 7.347, 20.937], [5.749, 1.227, 20.418], [3.913, 0.906, 24.501], [2.163, 8.646, 22.739], [8.105, 5.629, 17.048], [5.664, 6.122, 22.545], [2.233, 6.204, 20.33], [3.913, 2.281, 23.031], [9.163, 3.392, 22.742], [5.663, 4.865, 24.127], [7.41, 3.716, 24.556], [3.911, 7.532, 23.028], [0.4, 2.969, 18.587], [7.412, 8.964, 24.553], [6.767, 7.121, 17.023], [3.792, 1.998, 20.906], [0.414, 3.713, 24.556], [5.85, 6.717, 18.905], [5.664, 10.115, 24.13], [9.164, 8.643, 22.738], [0.41, 6.154, 24.506], [9.08, 0.667, 20.355], [3.784, 4.893, 20.783], [9.166, 6.115, 22.545], [2.111, 0.584, 20.455], [2.157, 6.12, 22.548], [3.913, 3.715, 24.556], [1.365, 6.85, 18.559], [0.382, 8.682, 19.145], [0.412, 7.526, 23.032], [0.421, 7.15, 20.889], [5.684, 5.556, 20.546], [0.435, 1.955, 20.632], [0.413, 8.963, 24.558], [7.412, 6.157, 24.498], [9.218, 7.326, 18.779], [2.162, 4.864, 24.129], [7.412, 2.278, 23.032], [2.314, 1.882, 18.755], [5.543, 3.533, 19.648], [0.413, 2.278, 23.03], [5.663, 3.398, 22.736], [2.701, 1.764, 15.064], [1.695, 4.346, 19.65], [7.544, 2.048, 20.934], [5.665, 0.872, 22.549], [9.163, 4.863, 24.13], [0.411, 0.903, 24.502], [0.722, 9.154, 17.009], [3.598, 6.656, 13.994], [5.656, 5.917, 13.069], [2.146, 9.734, 18.997], [9.206, 0.191, 16.565], [2.334, 0.378, 17.043], [4.429, 0.222, 16.567], [10.355, 9.6, 14.712], [4.468, 10.108, 20.243], [0.506, 1.672, 16.872], [6.164, 9.107, 17.893], [4.996, 2.063, 14.45], [6.04, 1.247, 18.414], [7.522, 4.806, 20.417], [7.388, 3.533, 18.276], [1.493, 3.571, 15.023], [4.163, 0.078, 13.293], [3.787, 4.528, 17.724], [2.203, 8.494, 14.856], [7.801, 7.335, 13.415], [1.744, 0.146, 13.473]]}, "structure_after_r2SCAN": {"cell_angstrom": [10.5, 10.5, 30.0], "elements": "O Si O O O O O O O O O O O Si Si Si O O Si Si O O O O Si Si O Si Si O Si O Si O O O O Si O Si Si O O O Si O O O O O Si O O O O O O O Si O Si O Si O O Si Si Si Si O O O O Hf O O O Hf O O O Hf O O Hf O O Hf Hf O O Hf O O O O Hf O O O O Hf Hf O Hf O Hf Hf O Hf O O O Hf O O Hf O O Hf O O O Hf Hf O Hf O O O O Hf Hf O O Hf O O O O O Hf O O Pr O O Pr Gd O O O O O Pr O O Pr Gd O O O Pr Pr", "tags": "10011000111011110011001000001110011011000111110101101001111000011100110012112122211122112221111112212122222121121222112122112111221221122111222111111111111111111111", "positions_angstrom": [[8.911, 0.357, 11.417], [8.002, 7.991, 6.328], [7.133, 3.147, 7.699], [7.956, 6.555, 9.799], [1.132, 6.458, 10.844], [8.863, 3.274, 5.791], [6.727, 7.056, 5.941], [1.797, 2.548, 8.778], [9.634, 7.264, 12.638], [7.576, 8.655, 15.33], [7.001, 1.261, 15.845], [3.029, 1.208, 6.864], [0.825, 9.73, 11.79], [5.212, 10.277, 12.366], [9.945, 3.239, 12.138], [4.644, 5.337, 16.123], [7.755, 9.486, 5.666], [6.931, 1.698, 5.442], [5.018, 5.089, 11.885], [5.992, 0.802, 17.034], [6.109, 5.636, 8.074], [7.339, 0.576, 7.802], [0.164, 2.566, 10.828], [2.779, 5.827, 8.68], [5.842, 5.8, 6.487], [6.678, 1.872, 8.569], [9.803, 2.257, 8.247], [6.895, 0.259, 6.244], [4.446, 8.851, 9.729], [1.405, 5.96, 13.413], [0.279, 6.22, 12.257], [10.271, 7.116, 8.459], [10.006, 3.238, 6.928], [0.021, 7.681, 15.563], [4.837, 3.652, 12.52], [5.298, 10.439, 6.246], [5.954, 5.14, 10.562], [7.722, 1.433, 11.531], [10.113, 4.796, 7.374], [2.876, 5.554, 7.08], [8.895, 7.682, 9.118], [7.131, 1.907, 10.102], [8.39, 2.724, 12.263], [3.099, 8.044, 10.141], [10.151, 9.985, 10.769], [0.327, 2.781, 13.413], [8.03, 8.326, 7.913], [3.575, 5.789, 11.354], [1.516, 6.285, 6.495], [5.47, 8.869, 13.09], [0.695, 9.119, 15.324], [4.183, 9.732, 8.412], [6.525, 0.804, 12.45], [0.881, 2.665, 6.279], [4.234, 6.1, 6.356], [9.311, 8.739, 10.212], [3.522, 5.193, 14.943], [5.598, 7.7, 9.625], [2.613, 6.476, 10.196], [3.01, 3.944, 6.886], [10.464, 6.344, 7.035], [6.355, 4.455, 5.672], [4.367, 0.51, 7.45], [9.937, 4.824, 12.0], [0.324, 0.324, 9.526], [6.381, 6.273, 9.514], [2.219, 2.569, 7.198], [7.271, 3.165, 6.086], [0.411, 1.92, 9.367], [4.894, 9.964, 10.806], [9.401, 7.14, 6.029], [5.075, 1.674, 8.352], [9.303, 10.644, 18.487], [9.143, 10.817, 23.877], [4.034, 8.097, 20.585], [0.268, 10.662, 20.549], [5.643, 9.354, 22.484], [8.948, 6.833, 20.176], [2.143, 1.577, 22.297], [2.144, 4.102, 22.485], [7.394, 1.611, 24.253], [10.155, 6.672, 17.231], [5.255, 6.871, 15.892], [0.565, 4.972, 16.751], [7.392, 8.235, 22.773], [3.891, 6.861, 24.244], [5.788, 4.196, 16.053], [3.495, 4.166, 19.173], [2.143, 10.819, 23.878], [3.894, 9.669, 24.304], [9.141, 1.571, 22.294], [5.804, 9.352, 19.741], [7.149, 10.79, 20.228], [9.686, 5.382, 18.91], [9.099, 2.701, 18.443], [7.254, 8.039, 20.704], [5.731, 1.941, 20.183], [3.893, 1.611, 24.248], [2.143, 9.352, 22.486], [8.093, 6.263, 16.844], [5.644, 6.828, 22.292], [2.216, 6.918, 20.085], [3.893, 2.986, 22.778], [9.143, 4.097, 22.488], [5.643, 5.57, 23.874], [7.39, 4.421, 24.303], [3.892, 8.238, 22.775], [0.386, 3.686, 18.382], [7.392, 9.669, 24.3], [6.789, 7.785, 16.842], [3.762, 2.688, 20.675], [0.394, 4.418, 24.303], [5.817, 7.419, 18.685], [5.644, 10.82, 23.877], [9.145, 9.348, 22.485], [0.39, 6.859, 24.253], [9.021, 1.356, 20.104], [3.769, 5.611, 20.53], [9.146, 6.821, 22.292], [2.034, 1.314, 20.234], [2.137, 6.826, 22.294], [3.894, 4.42, 24.303], [1.319, 7.544, 18.336], [0.334, 9.387, 18.93], [0.392, 8.232, 22.778], [0.396, 7.865, 20.652], [5.656, 6.26, 20.309], [0.411, 2.677, 20.423], [0.394, 9.668, 24.305], [7.392, 6.862, 24.245], [9.172, 8.007, 18.547], [2.143, 5.57, 23.876], [7.392, 2.984, 22.779], [2.287, 2.586, 18.546], [5.51, 4.17, 19.439], [0.393, 2.983, 22.777], [5.643, 4.103, 22.483], [2.721, 2.28, 14.902], [1.679, 5.064, 19.435], [7.529, 2.762, 20.691], [5.646, 1.577, 22.296], [9.143, 5.569, 23.877], [0.391, 1.609, 24.249], [0.705, 9.843, 16.828], [3.519, 7.227, 13.746], [5.59, 6.181, 12.956], [2.111, 10.406, 18.854], [9.271, 0.925, 16.325], [2.372, 1.011, 16.847], [4.515, 0.924, 16.425], [10.393, 10.317, 14.543], [4.519, 10.821, 19.921], [0.544, 2.41, 16.638], [6.253, 9.781, 17.697], [5.026, 2.4, 14.439], [6.2, 1.92, 18.212], [7.484, 5.52, 20.16], [7.38, 4.211, 18.09], [1.479, 4.105, 14.892], [4.034, 0.613, 13.052], [3.825, 5.19, 17.514], [2.193, 9.126, 14.67], [7.505, 7.613, 13.36], [1.694, 0.702, 13.2]]}, "notes_on_the_results": {"known_limit": "Where our DFT code holds a lanthanide's 4f shell in the core, it uses pslibrary's PAW files with an added f projector. That projector was set by agreement with VASP, so a repeat in VASP isn't wholly independent. "}, "run_times": ["melt and quench of 2 cells with the learned potential PET-MAD, 64 runs (164 atoms): 1,934 to 5,823 s each on 4 vCPUs (AMD EPYC, Intel Xeon).", "r²SCAN relaxation in VASP, 128 runs (164 atoms): 898 to 4,539 s each on 16 vCPUs (AMD EPYC, Intel Xeon).", "HSE06 single point in VASP, 4 runs (164 atoms): 1,324 to 2,390 s each on 16 vCPUs (AMD EPYC, Intel Xeon)."]}